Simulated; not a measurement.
{"formula": "ZnNi2O4", "space_group": "P1", "property": "relaxed structure and formation energy", "method": {"name": "r²SCAN+U (U = 2.4 eV on Ni)", "program": "dft", "known_error": "On oxides and halides with a U in our tests, it missed measured formation enthalpies by 0.03 eV per atom and volumes by 1% on average. Its competing phases and elements may have used any of our builds. Put on one zero, their energies agreed within 0.13 meV per atom in nine of ten, but about one magnetic run in fifty ended in another state."}, "notes": ["DFT took every step of the relaxation. No distortion of lower symmetry was looked for, except any that an order of spins or orbitals brings, so the crystal may be unstable against one.", "The hull is built from a list of measured and predicted phases of these elements, in the same method. Most of those were relaxed by a learned potential and then loosely by DFT, which in a few left the potential's cell as it was.", "The energies of the metals with a U, and of O₂, F₂ and Cl₂, each have a shift that is fitted to measured formation enthalpies.", "A label such as Zn1 counts that element's sites, in the structure's order.", "The formation energy is relative to hcp Zn, Ni's fitted energy and O₂'s fitted energy.", "In our tests on oxides of divalent Mn or Ni, the gap in r²SCAN with a U was mostly too narrow, by up to 1.8 eV.", "r²SCAN+U can choose the wrong magnetic order, or give one to a crystal that really has none."], "caution": "Some of these results are doubtful; see the notes after them.", "structure": {"cell": {"a": 5.789, "b": 5.794, "c": 14.266, "alpha": 89.31, "beta": 89.94, "gamma": 59.99}, "sites": [["Zn", "1a", 0, 0, 0], ["Zn", "1a", -0.0086, 0.9941, 0.6167], ["Zn", "1a", 0.0009, 0.9852, 0.2354], ["Zn", "1a", 0.327, 0.3345, 0.3326], ["Zn", "1a", 0.6482, 0.6676, 0.6656], ["Zn", "1a", 0.646, 0.6518, 0.9021], ["Ni", "1a", -0.0024, 0.4931, 0.1179], ["Ni", "1a", 0.1485, 0.1601, 0.7858], ["Ni", "1a", 0.1481, 0.6595, 0.7848], ["Ni", "1a", 0.3232, 0.326, 0.9512], ["Ni", "1a", 0.3308, 0.8272, 0.4497], ["Ni", "1a", 0.3348, 0.3206, 0.5706], ["Ni", "1a", 0.4979, 0.4918, 0.1169], ["Ni", "1a", 0.4988, 0.9926, 0.1173], ["Ni", "1a", 0.6614, 0.6599, 0.2831], ["Ni", "1a", 0.6497, 0.1586, 0.7843], ["Ni", "1a", 0.8299, 0.8267, 0.449], ["Ni", "1a", 0.8305, 0.3277, 0.4493], ["O", "1a", -0.0028, 0.0053, 0.8635], ["O", "1a", 0.024, 0.9814, 0.3717], ["O", "1a", 0.0152, 0.4717, 0.8569], ["O", "1a", 0.1804, 0.1795, 0.0485], ["O", "1a", 0.1555, 0.6837, 0.5209], ["O", "1a", 0.1542, 0.1402, 0.5211], ["O", "1a", 0.1833, 0.629, 0.0448], ["O", "1a", 0.2863, 0.8461, 0.7156], ["O", "1a", 0.2972, 0.3114, 0.7054], ["O", "1a", 0.3461, 0.3386, 0.1956], ["O", "1a", 0.3646, 0.8032, 0.1875], ["O", "1a", 0.464, 0.0235, 0.8573], ["O", "1a", 0.4657, 0.4718, 0.8539], ["O", "1a", 0.5086, 0.5171, 0.3785], ["O", "1a", 0.5081, 0.9634, 0.3765], ["O", "1a", 0.6316, 0.1807, 0.0452], ["O", "1a", 0.6354, 0.6733, 0.5286], ["O", "1a", 0.6494, 0.6456, 0.0388], ["O", "1a", 0.6907, 0.1451, 0.5182], ["O", "1a", 0.8112, 0.3557, 0.1898], ["O", "1a", 0.8155, 0.8067, 0.1879], ["O", "1a", 0.8332, 0.2991, 0.7133], ["O", "1a", 0.8319, 0.8453, 0.7139], ["O", "1a", 0.9615, 0.5136, 0.3783]], "relaxed_in": "r²SCAN+U (U = 2.4 eV on Ni)", "before_relaxation": {"source": "a calculated one from the Materials Project", "space_group": "P1", "cell": {"a": 5.866, "b": 5.874, "c": 14.384, "alpha": 88.86, "beta": 89.17, "gamma": 60.82}, "sites": [["Zn", "1a", 0, 0, 0], ["Zn", "1a", 0.0025, 0.9997, 0.6203], ["Zn", "1a", 0.0091, 0.9953, 0.2455], ["Zn", "1a", 0.3184, 0.35, 0.3308], ["Zn", "1a", 0.6583, 0.6764, 0.6658], ["Zn", "1a", 0.6624, 0.666, 0.9098], ["Ni", "1a", 0.0011, 0.4965, 0.1228], ["Ni", "1a", 0.164, 0.1679, 0.7883], ["Ni", "1a", 0.1645, 0.6663, 0.7894], ["Ni", "1a", 0.3307, 0.3312, 0.9568], ["Ni", "1a", 0.3341, 0.8385, 0.4534], ["Ni", "1a", 0.3418, 0.322, 0.5763], ["Ni", "1a", 0.5032, 0.4963, 0.1214], ["Ni", "1a", 0.5026, 0.998, 0.1216], ["Ni", "1a", 0.6632, 0.6757, 0.2872], ["Ni", "1a", 0.665, 0.1671, 0.7882], ["Ni", "1a", 0.8295, 0.8377, 0.4534], ["Ni", "1a", 0.8308, 0.3359, 0.4542], ["O", "1a", 0.0051, 0.012, 0.863], ["O", "1a", 0.0197, 0.9939, 0.3832], ["O", "1a", 0.032, 0.4799, 0.8651], ["O", "1a", 0.164, 0.196, 0.0487], ["O", "1a", 0.1688, 0.6865, 0.5259], ["O", "1a", 0.1759, 0.1359, 0.5286], ["O", "1a", 0.1892, 0.6341, 0.0474], ["O", "1a", 0.3013, 0.8522, 0.7163], ["O", "1a", 0.3246, 0.3212, 0.7112], ["O", "1a", 0.3529, 0.3242, 0.1939], ["O", "1a", 0.3756, 0.8276, 0.2029], ["O", "1a", 0.4786, 0.0332, 0.8646], ["O", "1a", 0.4811, 0.4812, 0.8614], ["O", "1a", 0.4965, 0.5453, 0.3736], ["O", "1a", 0.5013, 0.9842, 0.379], ["O", "1a", 0.6352, 0.1632, 0.0417], ["O", "1a", 0.6472, 0.6781, 0.5268], ["O", "1a", 0.6517, 0.6715, 0.0487], ["O", "1a", 0.6947, 0.133, 0.5309], ["O", "1a", 0.8138, 0.3598, 0.1975], ["O", "1a", 0.8361, 0.7977, 0.1999], ["O", "1a", 0.8448, 0.3111, 0.7126], ["O", "1a", 0.8479, 0.8463, 0.7176], ["O", "1a", 0.9504, 0.5441, 0.3719]]}}, "values": {"formation_energy_eV_per_atom": -1.199, "energy_above_hull_meV_per_atom": 23, "band_gap_eV": 0.1, "gap_is_direct": false, "least_direct_gap_eV": 0.27, "density_g_per_cm3": 5.93, "volume_Å3_per_atom": 9.86, "magnetic_order": "ferrimagnetic", "kind_of_order_is_decided_in_this_method": true, "net_moment_μB_per_formula_unit": 1.33, "dimensions_of_bonding": 3, "is_polar": true, "nearest_neighbours_Å": {"Ni–O": 1.87, "Zn–O": 1.94}, "neighbours": {"Zn1, Zn3, Zn4, Zn5 and Zn6": "4 O at 1.94 to 1.96 Å [ZnO₄ tetrahedron, angles 107 to 114°]", "Zn2": "6 O at 2.04 to 2.09 Å [ZnO₆ octahedron, angles 79 to 101°]", "Ni1, Ni3, Ni8, Ni10, Ni11 and Ni12": "6 O at 1.87 to 2.10 Å [NiO₆ octahedron, uneven bonds, angles 80 to 100°]", "Ni2, Ni5 and Ni7": "6 O at 1.87 to 1.89 Å [NiO₆ octahedron, angles 86 to 94°]", "Ni4 and Ni9": "6 O at 2.00 to 2.04 Å [NiO₆ octahedron, angles 79 to 101°]", "Ni6": "4 O (2 at 1.94 and 2 at 1.95 Å) [NiO₄ tetrahedron, angles 105 to 119°]", "O1, O2, O10, O17 and O18": "3 Ni at 1.89 to 2.09 Å and 1 Zn at 1.95 to 1.96 Å", "O3, O5, O11, O12, O14, O16, O21 and O24": "3 Ni at 1.87 to 2.04 Å and 1 Zn at 1.94 to 2.09 Å", "O4, O6, O13 and O19": "3 Ni at 1.87 to 2.00 Å and 1 Zn at 1.94 to 2.06 Å", "O7, O15 and O20": "3 Ni at 1.88 to 2.04 Å and 1 Zn at 1.96 Å", "O8, O22 and O23": "2 Ni at 1.88 to 1.91 Å and 2 Zn at 1.94 to 2.07 Å", "O9": "4 Ni at 1.89 to 2.10 Å"}, "shortest_distances_of_other_pairs_Å": {"Ni–Ni": 2.88, "Zn–Ni": 2.9, "Zn–Zn": 3.36}, "lowest_mixture_of_other_formulas": [{"formula": "Ni7O8", "space_group": "Fm-3m", "share_of_atoms": 0.612, "formation_energy_eV_per_atom": -1.166, "structure_is_from": "our own calculations"}, {"formula": "ZnO", "space_group": "P6_3mc", "share_of_atoms": 0.286, "formation_energy_eV_per_atom": -1.71, "structure_is_from": "the Materials Project"}, {"formula": "O2", "share_of_atoms": 0.102}], "energy_above_that_mixture_meV_per_atom": 4}, "notes_on_the_results": {"notes": ["Through their 4 O, Zn1, Zn3, Zn4 and Zn6 each share corners with 12 Ni. Through its 6 O, Zn2 shares edges with 6 Ni, and corners with 3 Zn (Zn–O–Zn 115 to 118°) and 3 Ni. Through its 4 O, Zn5 shares corners with 3 Zn (Zn–O–Zn 115 to 118°) and 9 Ni. Through its 4 to 6 O, each Ni shares edges with 0 to 1 Zn and 0 to 6 Ni, and corners with 3 to 6 Zn and 0 to 9 Ni (Ni–O–Ni 116 to 134°).", "Started from a learned potential's guess instead, DFT ends with 16 of the 42 atoms over 0.15 Å from the places that are given, by up to 0.27 Å for O. That is 139 meV higher for all 42 atoms together, though on another k-mesh.", "The crystal lies 23 meV per atom above another structure of this formula, one from the Materials Project in space group I4_1/a. That structure has a formation energy of −1.222 eV per atom and 9.8 Å³ per atom, and is listed with 14 atoms in its primitive cell. On its own mesh of k-points, that structure's gap is 0.2 eV in r²SCAN+U (a full calculation may find another magnetic order, and a gap that differs by about 1 eV).", "Occupations of the d shells' natural orbitals, out of 1 for each spin, with U = 2.4 eV on Ni: Ni1, majority 1.00, 0.99 × 2, 0.98, 0.63 and minority 1.00 × 2, 0.99, 0.33, 0.24; Ni2, majority 1.00, 0.99 × 2, 0.58, 0.57 and minority 1.00 × 3, 0.49, 0.48; Ni3, majority 1.00, 0.99 × 2, 0.98, 0.62 and minority 1.00 × 2, 0.99, 0.34, 0.24; Ni4, majority 1.00 × 2, 0.99 × 2, 0.98 and minority 1.00 × 2, 0.99, 0.17, 0.16. Other sites are left out.", "The electrons with a U may settle in several states, and this is the lowest that a search found in this cell.", "The band gap is indirect, from Γ to the zone-boundary point k = (0, 0.5, 0). Both edges of the gap belong to the majority spin. The least direct gap within one spin lies at the zone-boundary point k = (0, 0.5, 0). Here k is in the reciprocal axes of the conventional cell."]}, "run_times": {"relaxation_and_ground_state": ["The learned potential PET-OMat, first guess at the structure, which DFT may not use (42 atoms): 17 s on 4 vCPUs (Intel Xeon).", "r²SCAN+U single point, 153 runs: from 16 s (42 atoms, 16 k-points, spin-polarised, light settings) to 17 min (84 atoms, 135 k-points, spin-polarised) on 16 vCPUs (AMD EPYC), summing to 4.0 h.", "r²SCAN+U search for the lowest filling of the orbitals, 6 runs (42 atoms, 9 k-points, spin-polarised, light settings): 59 s to 8.3 min each on 16 vCPUs (AMD EPYC), summing to 21 min.", "r²SCAN+U relaxation, 11 runs (spin-polarised): from 1.8 min (42 atoms, 50 k-points, 3 steps) to 15 min (84 atoms, 48 k-points, 11 steps) on 16 vCPUs (AMD EPYC), summing to 77 min.", "r²SCAN+U single point with band energies, 2 runs (42 atoms, 112 k-points, spin-polarised): 2.2 min (bands at 14 k-points) and 4.5 min (bands at 171 k-points) on 16 vCPUs (AMD EPYC).", "Together these used 93 vCPU-hours."]}}